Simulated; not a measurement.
{"formula": "ThN", "space_group": "Fm-3m", "property": "relaxed structure and ground state", "method": {"name": "BEEF-vdW", "program": "VASP 6.6.1", "in_general": "The crystal is relaxed with density functional theory in VASP, a plane-wave PAW code, using BEEF-vdW, a nonlocal van der Waals functional that was trained on molecules, solids and surfaces, with spin. DFT starts from a learned potential's guess (PET-MAD or PET-OMat) where that lies near the starting structure, and from the starting structure too where the guess goes far. A few collinear magnetic orders are tried wherever a moment survives, and the relaxation keeps the starting symmetry unless such an order lowers it. All this is at 0 K, for perfectly ordered crystals, without zero-point energy, spin–orbit coupling or a Hubbard U. VASP gives the energies, forces and stresses, and our own optimiser moves the atoms and the cell, with the stress corrected for the finite cutoff."}, "notes": ["Thorium has no stable isotope, so this crystal is radioactive."], "values": {"volume_Å3_per_atom": 17.44, "density_g_per_cm3": 11.72, "formation_energy_eV_per_atom": -1.521, "band_gap_eV": 0.0, "magnetic_order": "none"}, "structure": {"cell": {"a": 5.186}, "sites": [["Th", "4a", 0, 0, 0], ["N", "4b", 0.5, 0.5, 0.5]], "relaxed_in": "BEEF-vdW", "starting_structure": "a measured one from the Crystallography Open Database", "before_relaxation": {"space_group": "Fm-3m", "cell": {"a": 5.15}, "sites": [["Th", "4a", 0, 0, 0], ["N", "4b", 0.5, 0.5, 0.5]]}}, "measured": ["Measured at an unlisted temperature: a = 5.150 Å (Holleck and Smailos, Journal of Nuclear Materials 91, 237, 1980; COD 1538279). The relaxed volume is 2.1% larger."], "notes_on_the_results": {"notes": ["Relaxed ThN: space group Fm-3m, 2 atoms in the primitive cell, 17.44 Å³ per atom, 11.72 g/cm³", "Neighbours: Th has 6 N at 2.59 Å and 12 Th at 3.67 Å [ThN₆ octahedron]. N has 6 Th at 2.59 Å.", "Formation energy: −1.521 eV per atom, from fcc Th (space group Fm-3m) and N₂ molecules.", "Magnetism: no moments. No lower state came from starting with parallel spins. The first, coarse run had moments, which died in the relaxation.", "Band gap (BEEF-vdW): none, so it is a metal. The density of states at the Fermi level, averaged over about 0.1 eV, is 0.56 per eV per atom."]}, "run_times": {"this_calculation": ["VASP, BEEF-vdW single point, 3 runs (2 atoms, light settings): from 13 s (11×11×11 k-mesh) to 28 s (11×11×11 k-mesh, spin-polarised) on 16 vCPUs (AMD EPYC), summing to 56 s.", "The learned potential PET-OMat, finite-difference Hessian to precondition DFT's relaxation, 3 runs (2 atoms): 8 to 10 s each on 4 vCPUs (Intel Xeon), summing to 26 s.", "VASP, BEEF-vdW relaxation, 3 runs (2 atoms, 3 steps): from 53 s (15×15×15 k-mesh) to 72 s (11×11×11 k-mesh, spin-polarised) on 16 vCPUs (AMD EPYC), summing to 3.2 min.", "VASP, BEEF-vdW single point with band energies (2 atoms, 11×11×11 k-mesh, bands at 108 k-points): 29 s on 16 vCPUs (AMD EPYC).", "Together these used 76 vCPU-minutes."]}}